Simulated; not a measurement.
{"property": "capture of carriers at a defect's level", "host": "bixbyite In₂O₃", "formula": "In2O3", "space_group": "Ia-3", "defect": "Sn on a site of In next to a vacancy of O", "symbol": "Sn_In–v_O", "level": "(+2/+1)", "lies_on": "site 2 of In's 2 kinds (6 O at a mean 2.19 Å in the crystal)", "series": ["Capture at the levels of Sn_In–v_O in bixbyite In₂O₃", "Capture at the (+2/+1) level of Sn_In in bixbyite In₂O₃, alone and with a neighbouring defect", "Capture at the (+2/+1) level of v_O in bixbyite In₂O₃, alone and with a neighbouring defect"], "method": "Every value is calculated by DFT, and not measured, in our plane-wave PAW DFT code. Each is under its method's name: the screened hybrid HSE06; DD-r²SCAN, which is r²SCAN with a share of 1/ε∞ = 0.232 of unscreened exact exchange; the middle-range hybrid HISS; or plain r²SCAN, whose gap is too narrow. The cell has 160 sites, on r²SCAN's lattice, with one mean-value k-point and smooth cutoffs centred on 510 eV (HSE06 and HISS) and 540 eV (DD-r²SCAN and r²SCAN). Each charge's start came from a search of many sites, shapes and spins in r²SCAN and HSE06, on an earlier build. HSE06 relaxed those starts. To find two states that a downhill path joins, one charge's structure is then given the other charge and relaxed. Each method relaxed both states at those spins, and followed each along the line through the minima, with closed shells kept unpolarised. Lower electronic states were searched for at both minima's structures, and not at the other points. The points take a looser SCF tolerance than the default, which moved a test's energy by under 0.2 meV. Where the carrier leaves its orbital on the defect, the difference of the two curves is extended as a straight line. Levels have Kumagai and Oba's correction (Phys. Rev. B 89, 195205), and count from that method's own band edges. The ions beyond the cell are added, as a second vibration that a point charge displaces, to the relaxation energies, Huang–Rhys factors, light, barriers and cross-sections. Cross-sections follow Alkauskas, Yan and Van de Walle (Phys. Rev. B 90, 075202), on each method's anharmonic curves. All take HSE06's electron–phonon coupling with the bands within 26 meV of the edge, uncorrected for the cell's charge, and a point charge's Sommerfeld factor at HSE06's harmonic mean mass. That analysis is by our own code. There is no spin–orbit coupling, dispersion term, vibrational entropy or narrowing of the gap by vibrations.", "lab_check": {"result": "This kind missed most of the marks that were set before it was compared with measurements. Only its levels passed. The figures are HSE06's, mostly for Si, Ge and GaN, and no gate oxide or silicon nitride was checked.", "levels": "Passed in HSE06 and DD-r²SCAN, and missed in the other two. 55 of 57 were found, and missed by 0.13 eV on average (10% of the gap), and by up to 0.67. DD-r²SCAN's missed by 0.13, HISS's by 0.18 and r²SCAN's by 0.28. Differences within a host missed by 0.14 eV, which is 90% of their mean size, though those over 0.2 eV had the right sign in 93% of pairs. The only three in oxides (Ga₂O₃ and ZnO) were all about 0.4 eV too shallow (34 to 71% of their depth). HSE06's gaps of GaN and AlN are 8% too narrow, and the other hybrids' 5 to 16% too wide. Oxides' gaps may be further off.", "relaxation_energies": "Missed. 20 were too large by 0.17 eV on average (53% of the measured mean), as an offset and not a factor, and the other hybrids' were larger still. In GaN about 0.07 eV of that comes from how the measured ones are defined. Changes within a host were good to 28%, and those over 0.1 eV had the right sign in 96% of pairs. Ten phonon energies were 37% too low, largely as they leave out the ions beyond the cell.", "light": "Missed. All 16 energies were too low, by 0.45 eV on average (17%; DD-r²SCAN's missed by 12% and HISS's by 11%) and by up to 1.3 in ZnO, though changes over 0.2 eV within a host all had the right sign. Ten widths in GaN were within 11% on average, but their order was unreliable.", "cross_sections": "Missed badly. 30 of 44 got a value. The 16 that release under three times their relaxation energy were off by a median factor of 10, and by up to 10⁵. The other 14 were off by a median factor of about 6,000, and by up to 10¹⁰ or more, nearly all too low, as were all 7 at attractive centres.", "barriers": "Missed. The cross-sections' own had a value for only 11, which missed by 0.02 eV on average, or as much as their size. Of the 16 classical barriers on the curves, 8 were under 0.1 eV, and the rest were 0.12 to 2.3 eV. So a high barrier or a small cross-section here doesn't show that the real capture is slow."}, "known_error": "A random sample, of 69 levels of 25 defects, was repeated in HSE06 in a cell about twice as large, at one k-point. In gaps over 2 eV the levels moved by 0.3% of the gap on average, the relaxation energies by 1.5% of their mean and the barriers by 5% of theirs. In narrower gaps those were 1.3%, 7% and 27%, the last mostly in a few cases. Cross-sections typically moved under twofold, but at worst by over 10⁵ (in Ge). By the later, fuller set of those repeats, about one in nine distances between the minima, and one in seven Huang–Rhys factors, moved by 10% or more. Searching 26 crossings in all coordinates changed their barriers by about 20% of their mean, and lowered 5 by over 0.1 eV. In a small cell, VASP's HSE06 repeated 172 sums of the two relaxation energies to 0.3% of their mean in the wider gaps, and to 0.5% in the narrower. In one more it ended in another electronic state, and was 55% higher. A barrier that rests on an extended curve is rough. Searching 61 defects again, with three times the random moves, found a lower state at 7 of their 183 stable charges (4%).", "definitions": "Q is the mass-weighted distance along the straight line from the higher charge's minimum (x = 0) to the lower's (x = 1). A charge's relaxation energy is its energy at the other's structure above its own minimum. Its phonon energy is from the cell's curvature along Q about that minimum, and its Huang–Rhys factor counts the phonons in its relaxation. A barrier on the curves is the least classical energy at which the two states meet, with the carrier at its band's edge. Tunnelling or a crossing off the line can make a real activation energy far lower, and a repulsive centre's field adds to it. Marcus's is (released − λ)²/4λ, for the mean relaxation energy λ, where the two are within twofold. A capture is inverted if it releases more than the final charge's relaxation energy. Light's energies are vertical ones, between the level and that band's edge. They're given where they lie in the gap and both charges keep the carrier on the defect, and don't show that it glows. A width is at half height, for a Gaussian. It takes one vibration along the line for all those in the cell, and so is narrower than they would give wherever soft and stiff ones both take part. A cross-section is for direct capture by many phonons alone, into one final structure, and is the coefficient over √(3kT/m), with the density-of-states mass. It leaves out capture through excited or hydrogen-like states, other vibrations, Auger capture and light, so a real one can be far larger. The carrier is taken to be in its band, though many oxides trap holes by themselves. A host's atom between the sites, with an empty site beside it, has sometimes just swung aside by about 1 Å, with its bonds whole. A small v is a vacancy.", "notes_with_values_in_HSE06_unless_they_name_another_method": ["In this host HSE06 traps a hole with no defect, about 0.12 eV from its band's edge. So a defect binds one only by as much as its level is deeper than that.", "Some of these results are doubtful; see the notes after them."], "band_gap_eV": {"HSE06": 2.6, "DD-r²SCAN": 3.52, "HISS": 3.55, "r²SCAN": 1.67}, "level_above_valence_band_eV": {"HSE06": 2.05, "DD-r²SCAN": 2.58, "HISS": 2.64, "r²SCAN": 1.29}, "distance_between_the_minima_u½Å": {"HSE06": 3.36, "DD-r²SCAN": 3.22, "HISS": 3.31, "r²SCAN": 3.18}, "longest_move_of_an_atom_Å": {"HSE06": 0.23, "DD-r²SCAN": 0.22, "HISS": 0.23, "r²SCAN": 0.22}, "part_of_each_relaxation_energy_from_ions_beyond_the_cell_eV": 0.22, "states": [{"charge": 2, "net_spin_μB": 1, "structure_in_HSE06": "One Sn lies on a 6-fold site of In, with 5 O at 2.04 to 2.12 Å. A 4-fold site of O is empty, 2.22 Å from the Sn.", "relaxation_energy_eV": {"HSE06": 0.84, "DD-r²SCAN": 0.92, "HISS": 1.04, "r²SCAN": 0.7}, "phonon_energy_meV": {"HSE06": 18, "DD-r²SCAN": 22, "HISS": 23, "r²SCAN": 17}, "Huang_Rhys_factor": {"HSE06": 38.0, "DD-r²SCAN": 35.0, "HISS": 39.0, "r²SCAN": 31.0}}, {"charge": 1, "net_spin_μB": 0, "structure_in_HSE06": "One Sn lies on a 6-fold site of In, with 5 O at 2.14 to 2.24 Å. A 4-fold site of O is empty, 1.98 Å from the Sn.", "relaxation_is_a_rough_one_from_an_extended_curve_in": "HSE06, DD-r²SCAN, HISS and r²SCAN", "relaxation_energy_eV": {"HSE06": 0.59, "DD-r²SCAN": 0.68, "HISS": 0.8, "r²SCAN": 0.49}, "phonon_energy_meV": {"HSE06": 20, "DD-r²SCAN": 22, "HISS": 24, "r²SCAN": 18}, "Huang_Rhys_factor": {"HSE06": 21.0, "DD-r²SCAN": 24.0, "HISS": 27.0, "r²SCAN": 18.0}}], "electron_capture": {"reaction": "Sn_In–v_O(+2) + e⁻ → Sn_In–v_O(+1)", "centre": "attractive", "energy_released_eV": {"HSE06": 0.56, "DD-r²SCAN": 0.94, "HISS": 0.91, "r²SCAN": 0.38}, "barrier_rests_on_an_extended_curve_in": "HSE06, DD-r²SCAN, HISS and r²SCAN", "barrier_on_the_curves_eV": {"HSE06": 0.0, "DD-r²SCAN": 0.03, "HISS": 0.0, "r²SCAN": 0.01}, "Marcus's_barrier_eV": {"HSE06": 0.01, "DD-r²SCAN": 0.01, "HISS": 0.0, "r²SCAN": 0.02}, "absorbed_light_that_frees_the_carrier_eV": {"HSE06": 1.4, "DD-r²SCAN": 1.86, "HISS": 1.95, "r²SCAN": 1.08}, "doubts_on_the_cross_section": "A value over 2.0e-13 cm² passes what s-wave scattering allows at 300 K, so it only shows that the capture is very fast.", "direct_multiphonon_cross_section_at_300_K_cm²": {"HSE06": 1e-11, "DD-r²SCAN": 5e-12, "HISS": 8.3e-12, "r²SCAN": 7.4e-12}, "its_range_among_the_hybrids_in_decades": 0.3, "in_HSE06": {"coupling_eV_per_u½Å": 0.19, "coupling_taken_at": "Sn_In–v_O(+1)", "Sommerfeld_factor_at_300_K": 14.0, "coefficient_at_300_K_cm³_per_s": 0.00025, "cross_section_cm²": {"150 K": 2.4e-11, "450 K": 5.7e-12}, "its_activation_energy_near_300_K_eV": -0.04}}, "hole_capture": {"reaction": "Sn_In–v_O(+1) + h⁺ → Sn_In–v_O(+2)", "centre": "repulsive", "energy_released_eV": {"HSE06": 2.05, "DD-r²SCAN": 2.58, "HISS": 2.64, "r²SCAN": 1.29}, "Marcus's_barrier_eV": {"HSE06": 0.61, "DD-r²SCAN": 0.99, "HISS": 0.81, "r²SCAN": 0.2}, "emitted_light_eV": {"HSE06": 1.2, "DD-r²SCAN": 1.66, "HISS": 1.6, "r²SCAN": 0.59}, "its_width_at_0_K_eV": {"HSE06": 0.42, "DD-r²SCAN": 0.44, "HISS": 0.46, "r²SCAN": 0.39}, "doubts_on_the_cross_section": "The coupling along the line is very weak, as it is where symmetry forbids it, so other vibrations, or a band just past the edge, may carry the capture. A point charge overstates the repulsion of so heavy or weakly screened a carrier.", "direct_multiphonon_cross_section_at_300_K_cm²": {"HSE06": "under 1e-24", "DD-r²SCAN": "under 1e-24", "HISS": "under 1e-24", "r²SCAN": 2.3e-24}, "in_HSE06": {"coupling_eV_per_u½Å": 0.0015, "coupling_taken_at": "Sn_In–v_O(+1)", "Sommerfeld_factor_at_300_K": 3.1e-06}}, "agreement_between_methods": {"the_level_lies": {"in the gap's upper half": "HSE06, DD-r²SCAN, HISS and r²SCAN"}, "the_lower_barrier_on_the_curves_is": {"the electron's": "HSE06, DD-r²SCAN, HISS and r²SCAN"}, "the_electron's_capture_is": {"not inverted": "HSE06 and r²SCAN", "inverted": "DD-r²SCAN and HISS"}, "the_hole's_capture_is": {"inverted": "HSE06, DD-r²SCAN, HISS and r²SCAN"}, "range_of_λ_among_the_hybrids_as_percent_of_its_mean": 24}, "atoms_in_HSE06": {"orbital_that_takes_the_carrier": "By Löwdin's projections at x = 0.5 and one k-point, which can make like atoms differ, it has 24% on Sn1 (mostly s), 8% on O1 (mostly p), 8% on O5 (mostly p) and 5% on In1 (mostly p), and 10% on the half of the atoms that is furthest from the defect.", "bonds_and_near_distances_that_change_most_Å_from_+2_to_+1": ["In1–Sn1 4.054 → 3.770", "In3–Sn1 4.110 → 3.842", "In2–Sn1 3.541 → 3.353", "In4–O1 2.340 → 2.215", "Sn1–O5 2.122 → 2.243", "O2–Sn1 2.074 → 2.178", "O4–Sn1 2.116 → 2.216", "O1–Sn1 2.042 → 2.136", "In5–O5 2.288 → 2.204"], "shortest_distances_between_a_vacancy's_neighbours_Å": ["In–Sn 3.54 → 3.35 (3.37 in the perfect crystal)", "In–In 3.54 → 3.51 (3.36 in the perfect crystal)", "In–In 3.63 → 3.56 (3.36 in the perfect crystal)", "In–In 3.63 → 3.58 (3.37 in the perfect crystal)", "In–Sn 4.05 → 3.77 (3.84 in the perfect crystal)", "In–Sn 4.11 → 3.84 (3.86 in the perfect crystal)"], "columns": "atom | place at x = 0, in Å from the defect's middle | move to x = 1, in Å | moments at x = 0 and 1, in μB | Bader charges likewise", "nearest_atoms": ["Sn1 | -0.50 0.58 -0.80 | 0.08 -0.10 0.19 | 0.26 0.00 | 2.09 1.62", "O1 | -1.35 1.56 0.78 | -0.10 0.11 0.05 | 0.09 0.00 | -1.30 -1.32", "O2 | -1.84 1.69 -1.94 | 0.06 -0.06 0.08 | 0.00 0.00 | -1.31 -1.31", "O3 | 0.83 2.07 -1.48 | 0.03 -0.03 0.01 | 0.03 0.00 | -1.31 -1.31", "O4 | -1.76 -0.99 -1.46 | -0.01 -0.06 -0.03 | 0.04 0.00 | -1.31 -1.31", "O5 | 0.93 -0.63 -1.81 | 0.04 -0.06 -0.14 | 0.08 0.00 | -1.29 -1.31", "In1 | -0.52 -2.11 2.23 | 0.00 0.05 -0.06 | 0.06 0.00 | 1.88 1.86", "In2 | 1.79 -2.09 -0.44 | -0.02 0.04 -0.03 | 0.05 0.00 | 1.89 1.88", "In3 | 2.22 0.28 2.27 | -0.05 -0.01 -0.05 | 0.05 0.00 | 1.89 1.87", "O6 | 3.11 -0.98 0.75 | 0.02 -0.01 -0.02 | 0.02 0.00 | -1.30 -1.30", "O7 | 0.89 -1.01 3.41 | -0.01 0.00 0.01 | 0.02 0.00 | -1.30 -1.30", "O8 | 0.94 -3.25 1.16 | 0.00 0.00 -0.02 | 0.02 0.00 | -1.30 -1.30", "In4 | -2.67 3.10 -0.39 | 0.01 -0.02 0.01 | 0.01 0.00 | 1.97 1.97", "In5 | -0.48 -2.04 -2.94 | 0.01 0.01 -0.02 | 0.01 0.00 | 1.97 1.97"]}, "curves_in_HSE06": {"columns": "x | Q in u½Å | the cell's energy in eV above its own minimum, of Sn_In–v_O(+2) | of Sn_In–v_O(+1). Brackets mark a point that the curve leaves out, as one charge's electrons are changing their state there or before it, and a dash one that wasn't obtained.", "points": ["-2.60 | -8.74 | 2.610 | –", "-2.12 | -7.13 | 1.514 | –", "-1.52 | -5.12 | 0.627 | (1.232)", "-0.51 | -1.73 | 0.082 | (0.559)", "0.00 | 0.00 | 0.000 | (0.337)", "0.25 | 0.84 | 0.032 | 0.221", "0.50 | 1.68 | 0.139 | 0.113", "0.75 | 2.52 | 0.333 | 0.032", "1.00 | 3.36 | 0.621 | 0.000", "1.54 | 5.17 | 1.558 | 0.189", "1.94 | 6.53 | 2.512 | 0.618", "2.39 | 8.02 | (3.713) | 1.403", "2.86 | 9.62 | – | 2.594"]}, "host_crystal": {"primitive_cell_Å": ["5.0785 5.0785 5.0785", "5.0785 -5.0785 -5.0785", "-5.0785 5.0785 -5.0785"], "supercell_matrix": [[-1, 1, 0], [-1, -1, -2], [-1, -2, -1]], "nearest_image_Å": 14.4, "means_over_directions_in_r²SCAN": {"optical_permittivity": 4.31, "static_permittivity": 10.5, "mean_longitudinal_optical_phonon_meV": 70}, "masses_of_one_band_and_valley_in_HSE06": {"electron": {"density_of_states": 0.22, "harmonic_mean": 0.22}, "hole": {"density_of_states": 5.0, "harmonic_mean": 4.4}}}, "notes_on_the_results": {"notes_with_values_in_HSE06_unless_they_name_another_method": ["Sn_In–v_O(+2) is never the lowest charge (a negative U), by at least 0.07 eV: +3 and +1 are equal at 2.12 eV from the valence band's edge.", "In the search for starts this pair at +2 and +1 lay above its separated parts at every Fermi level, so there it isn't bound, and would last only while they can't move.", "When the lowest Sn_In–v_O(+2) was given an electron, it relaxed to a state 0.26 eV above the lowest Sn_In–v_O(+1)."]}, "run_times": ["HSE06 relaxation and search for lower electronic states in our DFT code, 4 runs (159 atoms): 24 to 30 s each on one H100.", "HSE06 in our DFT code: both charges' relaxations, the points of both curves, and the searches for lower electronic states (159 atoms): 190 s on one H100.", "HSE06 relaxation of the perfect supercell, and band edges in the primitive cell, in our DFT code (160 atoms): 18 s on one H200.", "HSE06 electron–phonon couplings with the band edges in our DFT code (159 atoms): 254 s on one H100.", "DD-r²SCAN in our DFT code: both charges' relaxations, the points of both curves, and the searches for lower electronic states (159 atoms): 243 s on one H100.", "DD-r²SCAN relaxation of the perfect supercell, and band edges in the primitive cell, in our DFT code (160 atoms): 17 s on one H100.", "HISS in our DFT code: both charges' relaxations, the points of both curves, and the searches for lower electronic states (159 atoms): 280 s on one H100.", "HISS relaxation of the perfect supercell, and band edges in the primitive cell, in our DFT code (160 atoms): 38 s on one H200.", "r²SCAN in our DFT code: both charges' relaxations, the points of both curves, and the searches for lower electronic states (159 atoms): 980 s on 32 vCPUs (AMD EPYC 9755).", "r²SCAN relaxation of the perfect supercell, and band edges in the primitive cell, in our DFT code (160 atoms): 28 s on 32 vCPUs (AMD EPYC)."]}